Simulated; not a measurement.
{"formula": "Y3TaO7", "space_group": "Cmcm", "property": "large polarons", "method": {"name": "r²SCAN, by Fröhlich's model and Feynman's solution of it, from the band masses, the Born charges and the vibrations at Γ", "program": "dft", "known_error": "In our tests on six simple semiconductors and halides, the electrons' coupling lay within 20% of the value that follows from measurements in five (listed by Devreese, arXiv:cond-mat/0004497) and was half of it in CuCl (whose measured phonon we took from memory), and holes, edges of d or f bands and compounds of Pb, Bi or Po weren't tested."}, "notes": ["The values leave out spin–orbit coupling.", "The remaining notes are on the crystal's structure and ground state.", "In a wide-gap oxide of Ti, V, Nb, Ta, Mo or W, the gap in r²SCAN is typically 0 to 15% below the measured edge of absorption, by our tests.", "With spin–orbit coupling a gap in r²SCAN is usually too narrow, so it needn't be nearer the real one than the gap without."], "caution": "Some of these results are doubtful; see the notes after them.", "structure": {"cell": {"a": 7.405, "b": 10.488, "c": 7.466}, "sites": [["Y", "4a", 0, 0, 0], ["Y", "8g", 0.2329, 0.267, 0.25], ["Ta", "4b", 0, 0.5, 0], ["O", "4c", 0, 0.1379, 0.25], ["O", "4c", 0, 0.4342, 0.25], ["O", "4c", 0, 0.8709, 0.25], ["O", "16h", 0.1968, 0.3754, 0.532]], "relaxed_in": "r²SCAN", "starting_structure": "a calculated one from the Materials Project"}, "values": {"electron_frohlich_coupling": null, "electron_polaron_binding_meV": null, "electron_polaron_mass_m_e": null, "hole_frohlich_coupling": null, "hole_polaron_binding_meV": null, "hole_polaron_mass_m_e": null, "mean_longitudinal_polar_phonon_meV": null}, "ground_state": {"method": "r²SCAN", "program": "dft", "energy_above_hull_meV_per_atom": 0, "magnetic_order": "none"}, "notes_on_the_results": {"notes": ["A vibration at Γ is imaginary, at 69i cm⁻¹, so the crystal would distort. That vibration's kinetic energy is 85% Y and 15% O. The model can't be solved with that vibration. ε∞, which doesn't depend on the vibrations, is 4.25."]}, "run_times": {"this_property": ["r²SCAN DFPT Γ-point phonons, permittivity and Born charges with their ground state (22 atoms, 36 k-points, 144-point k-mesh for the field's response in a reduced basis): 4.9 min on 16 vCPUs (AMD EPYC).", "r²SCAN single point with band energies, 2 runs (22 atoms, 36 k-points, bands at 56 k-points): 6 to 10 s each on 16 vCPUs.", "r²SCAN single point with band energies, 3 runs (22 atoms, 36 k-points): from 13 s (bands at 15 k-points) to 15 s (bands at 16 k-points) on 4 vCPUs (AMD EPYC), summing to 43 s.", "Together these used 86 vCPU-minutes."]}}